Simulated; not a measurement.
{"molecule": "MoCl4(NCMe)2", "what": "The cross section and rate for the ionisation of bis(acetonitrile)tetrachloromolybdenum by electrons, with its polarisability, in the gas", "formula": "C4H6Cl4MoN2", "ligands": {"NCMe": "acetonitrile"}, "about": "Each species is calculated as one molecule in vacuum, in its lowest form found. Molecules are chosen to fill series, and some have never been made.", "series": ["The ions of MoCl4L2 (L neutral), in the gas", "The ions of MoClₙ(NCMe)2, in the gas", "The ions of MoCl4(NCMe)ₙ, in the gas"], "method": {"structure": "The lowest form found of the neutral, a triplet, from starts that the learned potential OrbMol-v2 proposed. It was relaxed in ωB97X-D3(BJ), in PySCF.", "cross_section": "The binary-encounter-Bethe (BEB) model of Kim and Rudd (Phys. Rev. A 50, 3954), a formula with no fitted constant, on the binding and kinetic energies of Hartree–Fock orbitals from PySCF 2.15.1. Those are in def2-TZVP. The level with the largest share (72%) of the orbital that ωB97X-D3(BJ)'s ion lacks is moved to ωB97M-V's vertical ionisation energy, as is any that lies above that, and the others keep Hartree–Fock's energies, which are often too deep. The rates depend strongly on those levels, so they're rougher than the peak. It's the total over all the ions that a collision gives, but leaves out excitation followed by autoionisation. Orbitals of like energies are listed together. Atoms beyond Ne have that basis uncontracted, and SBKJC core potentials, after Huo and Kim (Chem. Phys. Lett. 319, 576). Ionisation from those cores is left out.", "on_G₀W₀'s_levels": "The same sum, on ωB97X-D3(BJ)'s orbitals in that basis, with their binding energies from PySCF's G₀W₀ (density-fitted, by analytic continuation), and with no level moved. Each estimates a band of the photoelectron spectrum, without spin–orbit coupling, though beyond about 20 eV a real band often breaks up into satellites. Levels that DFT puts deeper than 40 eV only keep DFT's energies, and are marked so. A level's make-up is Löwdin's, in the free atoms' orbitals. Each spin has levels of its own, which only roughly stand for the ion's multiplets.", "dipole_and_polarisability": "ωB97M-V without its VV10 term, in PySCF, with all electrons in x2c-TZVPPall and diffuse functions. The polarisability is the electronic part alone, from the dipole in small static fields."}, "checks_against_measurements": ["On 1 measured peak cross section of a transition metal's compound, BEB on Hartree–Fock's levels is off by 0.30 Å² (2.0%), but that is too few to judge. BEB on G₀W₀'s levels is off by 9.7%.", "The rates, and the cross sections away from the peak, aren't checked.", "On 23 measured first photoelectron bands of transition metals' compounds (mostly closed shells), G₀W₀ is off by a mean of 0.25 eV (2.6%) and at most 0.7 eV, which passes the limit of 5% that was set beforehand. Their deeper levels aren't checked.", "On 16 measured polarisabilities (of hydrides, halides, three metallocenes and OsO4), ωB97M-V is off by a mean of 0.31 Å³ (3.6%), which passes the limit of 6% that was set beforehand, as do its trends. It had no case like this one, so this counts as unchecked."], "doubts": ["Some of these results are doubtful; see the notes after them."], "vertical_ionisation_energy_eV": {"ωB97M-V": 8.02, "PBE0-D3(BJ)": 7.71, "r²SCAN-D4": 7.4, "B2GP-PLYP-D3(BJ)": 7.54}, "Hartree–Fock_orbitals_[binding_eV,kinetic_eV,electrons]": [[10.1, 25.7, 2], [10.3, 37.0, 2, "moved to the ionisation energy"], [10.7, 24.6, 5], [11.4, 24.3, 4], [11.8, 23.9, 1], [12.1, 24.7, 4], [13.2, 21.1, 2], [13.2, 44.7, 2], [13.9, 28.5, 1], [14.0, 24.3, 2], [14.4, 30.7, 1], [14.7, 37.8, 4], [15.0, 36.7, 2], [15.9, 39.2, 2], [18.1, 27.3, 8], [18.1, 50.0, 2], [19.1, 41.6, 2], [20.3, 44.1, 2], [21.1, 47.3, 2], [27.6, 15.8, 6], [28.3, 14.4, 2], [29.4, 38.4, 4], [35.3, 61.3, 4], [50.5, 50.9, 1], [51.7, 50.8, 2], [55.3, 50.5, 3], [83.4, 33.4, 1], [86.5, 33.1, 1], [308.5, 435.8, 8], [425.5, 601.9, 4]], "BEB_cross_section_Å²": {"10 eV": 0.411, "12 eV": 1.65, "15 eV": 5.28, "20 eV": 11.9, "30 eV": 21.2, "50 eV": 28.8, "70 eV": 30.2, "100 eV": 29.2, "200 eV": 23.0, "500 eV": 13.4, "1000 eV": 8.09}, "its_peak": {"eV": 72, "Å²": 30.2}, "BEB_rate_coefficient_for_Maxwellian_electrons_m³_per_s": {"kT = 2 eV": {"value": 9.9e-16, "with_the_methods'_highest_and_lowest_ionisation_energies": [9.9e-16, 1.2e-15]}, "kT = 3 eV": {"value": 7.3e-15, "with_the_methods'_highest_and_lowest_ionisation_energies": [7.3e-15, 8.1e-15]}, "kT = 5 eV": {"value": 4.4e-14, "with_the_methods'_highest_and_lowest_ionisation_energies": [4.4e-14, 4.6e-14]}, "kT = 10 eV": {"value": 2.2e-13, "with_the_methods'_highest_and_lowest_ionisation_energies": [2.2e-13, 2.2e-13]}}, "on_G₀W₀'s_levels": {"G₀W₀_levels_[binding_eV,kinetic_eV,electrons,make-up]": [[8.1, 46.2, 2, "50% Cl 3p, 45% Mo 4d"], [9.3, 26.1, 2, "100% Cl 3p"], [9.8, 24.8, 5, "99% Cl 3p"], [10.3, 24.1, 2, "98% Cl 3p"], [10.6, 26.1, 3, "84% Cl 3p"], [11.1, 24.9, 4, "95% Cl 3p"], [11.2, 36.7, 2, "43% Cl 3p, 32% Mo 4d"], [12.0, 22.7, 2, "74% Cl 3p, 26% Mo 4d"], [12.5, 30.3, 1, "64% Cl 3p, 30% Mo 4d"], [12.6, 25.0, 2, "80% Cl 3p"], [12.8, 31.5, 1, "60% Cl 3p, 34% Mo 4d"], [13.9, 38.4, 6, "49% N 2p, 33% C 2p"], [14.1, 36.7, 2, "38% N 2p, 25% C 2p"], [15.7, 52.8, 2, "59% N 2p"], [16.9, 44.0, 2, "38% C 2p, 31% N 2p"], [17.0, 28.1, 8, "62% C 2p, 24% H 1s"], [18.4, 43.6, 3, "41% C 2p"], [18.6, 45.9, 1, "26% N 2p, 24% C 2p"], [23.1, 15.9, 6, "95% Cl 3s"], [23.5, 14.5, 2, "80% Cl 3s"], [25.9, 39.7, 4, "48% C 2s, 24% C 2p"], [30.1, 62.3, 4, "44% N 2s, 28% C 2s"], [46.3, 50.5, 3, "98% Mo 4p", "DFT's"], [47.9, 50.4, 3, "98% Mo 4p", "DFT's"], [74.4, 33.4, 2, "97% Mo 4s", "DFT's"], [282.2, 435.3, 8, "99% C 1s", "DFT's"], [394.0, 601.2, 4, "99% N 1s", "DFT's"]], "BEB_cross_section_Å²": {"10 eV": 0.515, "12 eV": 2.86, "15 eV": 7.75, "20 eV": 15.6, "30 eV": 26.2, "50 eV": 34.1, "70 eV": 35.3, "100 eV": 33.7, "200 eV": 26.1, "500 eV": 15.1, "1000 eV": 9.07}, "its_peak": {"eV": 68, "Å²": 35.3}, "BEB_rate_coefficient_for_Maxwellian_electrons_m³_per_s": {"kT = 2 eV": 1.4e-15, "kT = 3 eV": 1e-14, "kT = 5 eV": 5.9e-14, "kT = 10 eV": 2.7e-13}, "agreement": "Its first level, at 8.12 eV, is 1% above ωB97M-V's vertical ionisation energy without its spin–orbit shift. Its peak is 17% above that on Hartree–Fock's levels, and its rate at kT = 3 eV is 41% above theirs."}, "in_ωB97M-V": {"dipole_moment_D": 0.01, "mean_polarisability_Å³": 26.0}, "atoms_in_ωB97X-D3(BJ)_Å": "Mo 0.000 0.000 0.000; Cl -1.974 1.108 -0.520; Cl -1.220 -1.868 0.647; Cl 1.221 1.866 -0.650; Cl 1.973 -1.110 0.517; C 0.237 -1.657 -4.416; C 0.161 -1.149 -3.052; N 0.102 -0.750 -1.984; H -0.235 -2.649 -4.462; H 1.291 -1.736 -4.717; H -0.288 -0.968 -5.092; C -0.241 1.650 4.418; C -0.162 1.145 3.053; N -0.102 0.749 1.985; H 0.772 1.736 4.834; H -0.832 0.954 5.030; H -0.723 2.638 4.414", "notes_on_the_results": {"doubts": ["ωB97M-V lies 0.31 eV outside the other functionals' range for the vertical ionisation energy, so the main value is unsure. In smaller compounds of transition metals where it did so, CCSD(T) usually lay towards the others."]}, "run_times": ["ωB97X-D3(BJ) relaxations of a neutral species, with its vibrations, and its single points in four functionals and with spin–orbit coupling, and its ions at that structure, its Hartree–Fock orbitals and its dipole in small fields, in PySCF (17 atoms): 2,782 s on 16 vCPUs (AMD EPYC).", "ωB97X-D3(BJ) single points of a neutral and its cation, with the neutral's Hartree–Fock orbitals and G0W0 levels, in PySCF (17 atoms): 575 s on 16 vCPUs (AMD EPYC)."]}